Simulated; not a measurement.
{"subject": "A step of wet etching: the Si–N bond of Si(NH₂)₂(OH)–NHSiH₃, attacked in water by HF, with no further water molecules", "context": "The cluster is a free molecule that stands for one site of silicon nitride, with no lattice to hold it. The etchant is met in dilute HF. Clusters and etchants are crossed systematically, so this needn't be a workable etch, and one step's rate isn't a film's etch rate.", "cluster_smiles": "N[Si:1](N)(O)[NH:2][SiH3]", "etchant_smiles": "[FH:3]", "numbered_atoms": "1 is the centre, 2 leaves it, and 3 or an atom like it attacks. Protons on N, O, S and halogens are free to move, so the names are of the starting forms.", "total_charge": 0, "method": {"search": "A learned potential (OrbMol-v2), with a correction for the solvent that we fitted to DFT, searched at random for the complexes, intermediates and saddles, with protons passing directly or by way of the other molecules. It kept only paths on which the named etchant breaks the named bond, though a water may bind the centre too, and which leave the cluster's other bonds whole. So an attack by another of the molecules, on another bond or on a capping group may be faster. Most of that search ran on a quicker network that we taught to copy the potential, which then refined the lowest. All structures are closed shells, so no path by way of radicals, or of the solid's own electrons and holes, was searched.", "structures_and_vibrations": "B3LYP-D4 in PySCF, in a C-PCM continuum of water with SMD's radii (but at least 2 Å for metals), then converged the lowest candidates, followed each saddle downhill to both its ends by relaxations in short steps, and gave the vibrations, by differences of its forces. Its basis is def2-SVP on H to F, and def2-TZVP on heavier atoms without the main groups' f functions, with diffuse functions on N, chalcogens and halogens. Every structure, vibration and energy here is from DFT or beyond. ", "energies": "Final energies are single points by PySCF, in the def2-TZVPD basis with density fitting, in SMD's continuum of water at 25 °C, with SMD18's radii for Br and I and at least 2 Å for each metal. Elements past Kr have def2's scalar-relativistic core potentials, and there is no other relativity, no spin–orbit coupling and no counterpoise correction. The second continuum is C-PCM, with 1.2 times the van der Waals radii (1.32 Å for H, and at least 2.4 Å for metals) and no surface tensions. The values in a vacuum are on the same structures. There most ions with two or more negative charges don't bind their last electrons, which only the basis holds in. CCSD(T) is a composite estimate of its basis limit in a vacuum, with ωB97M-V's solvation energy added: Hartree–Fock in quadruple zeta, MP2's correlation extrapolated from triple and quadruple zeta (both by PySCF), and Psi4's DLPNO-CCSD(T) less its local MP2 in triple zeta, with its normal cut-offs, but for a tight one on pairs and looser ones on triples. The bases are jun-cc-pV(n+d)Z for H, B to F and Al to Cl, cc-pwCVnZ for the d block, and aug-cc-pwCVnZ less its highest diffuse shell for the heavier p block, with core potentials from Cu on. The d block's outer cores and the heavier p block's d shells are correlated, and other cores are frozen. On 14 small reactions of ours, the local approximation was 0.014 eV (0.6% of their mean size) from canonical CCSD(T) on average, and at most 0.04 eV (3%), and bound every complex a little too weakly.", "charges_and_bond_orders": "Charges, Wiberg's bond orders (both in intrinsic atomic orbitals) and frontier levels are ωB97M-V's in SMD. Atoms are numbered by their lines in that point's own structure, and angles are in degrees.", "free_energies": "A free energy adds to each method's energy the zero-point and thermal terms of a rigid rotor and harmonic oscillator, with Grimme's free-rotor entropy for soft modes, at 1 mol/L. Each state is the lowest arrangement that was found for it, with no symmetry number or entropy of conformers, so values are for one bond. Changes of conformer and of hydrogen bonds, the moves of protons away from an intermediate's centre or within the reactants' and products' complexes, and a metal's uptake of water are all taken to be fast.", "barriers_and_rates": "The barrier is the largest rise in free energy along the path, from the separate reactants, their complex, or any intermediate that is reached before that rise's top. B3LYP-D4, with estimated thermal terms, judges which minima off the path are so reached. But where such a minimum seemed deep enough to raise the barrier, and its way in lay within about 30 kJ/mol of that top, ωB97M-V at 25 °C settles it for all methods. Every method's barrier is along the path that is lowest by ωB97M-V, which needn't be its own lowest. Rates are Eyring's, with no tunnelling or recrossing. The continuum is that of pure water at 25 °C at every temperature, which is a rough stand-in for a hot or concentrated bath, and its own entropy is counted in the energy. Bringing molecules together costs a gas's entropy here, so a barrier from the separate reactants probably grows too fast with temperature, by roughly 15 kJ/mol in 100 K, and these rates give no reliable activation energy."}, "known_errors": "These calculations missed their check against measurements, in every method. On 31 measured rates of molecules in water, ωB97M-V's barriers are 13 kJ/mol (17%) off on average, which is over a hundredfold in rate. It orders 49 of 53 clearly different pairs of molecules' rates rightly, but its differences are about as far off as the measured ones are large. Against 19 etch rates of Si, Ge and their compounds, each taken as one site's barrier, it's 27 kJ/mol (30%) off, and orders only 16 of 21 clear pairs rightly, so it doesn't predict selectivities. Its 22 activation energies are 30 kJ/mol (51%) too low on average. No molecule tested an oxidation, fluoride's attack on Si, or any bond of Si or Ge but Si–O, and nothing tested HfO₂, ZrO₂, a low-k film or any III–V compound but AlN. For Si–N bonds, ωB97M-V's barriers are 38 kJ/mol (40%) too low on average against six etch rates of silicon nitride, and they wrongly make it faster than silica in dilute HF. In our own tests, three new searches in place of the one, with an earlier and less thorough way of following them up, moved 102 barriers by 4 kJ/mol (6%) on average, 13 of them by over 10, and by at most 26. Converging and vibrating the structures again in a triple-zeta basis on every atom moved 21 smaller cases' barriers by 1.2 kJ/mol (1.4%) on average, and by at most 4. The forces leave out the grid's response. Adding it, on a finer grid, moved 34 structures' free energies by 0.3 kJ/mol on average (0.4% of a typical barrier), and by at most 3.", "separate_reactants": {"about": "The zero of every level is the cluster alone at 1 mol/L, and the etchant together with its waters at 1 mol/L, each in the continuum.", "cluster": {"centre": "Si2", "centre's_charge": 1.8, "centre's_neighbours": [{"atoms": "Si2–N5", "group": "NH(Si), which leaves", "length_ang": 1.723, "bond_order": 0.75, "charge": -1.21, "hydrogen_bonds_accepted": 0}, {"atoms": "Si2–N1", "group": "NH₂", "length_ang": 1.705, "bond_order": 0.84, "charge": -1.05, "hydrogen_bonds_accepted": 0, "angle_from_the_leaving_atom": 107}, {"atoms": "Si2–N3", "group": "NH₂", "length_ang": 1.713, "bond_order": 0.81, "charge": -1.06, "hydrogen_bonds_accepted": 0, "angle_from_the_leaving_atom": 121}, {"atoms": "Si2–O4", "group": "OH", "length_ang": 1.667, "bond_order": 0.7, "charge": -0.92, "hydrogen_bonds_accepted": 0, "angle_from_the_leaving_atom": 100}], "highest_filled_eV": -9.376, "lowest_empty_eV": 0.776}, "etchant_with_its_waters": {"molecules": "HF", "highest_filled_eV": -14.328}}, "mechanism": "associative: the centre takes a new group, and the bond breaks afterwards", "lowest_path_found": [{"point": "the reactants' complex", "molecules": "Si₂H₉N₃O + HF", "free_energy_at_25_C_kJ_per_mol": {"ωB97M-V": -7.7, "PBE0-D3(BJ)": -17.4, "r²SCAN-D4": -21.2, "LC-ωPBE-D3(BJ)": -15.4, "CCSD(T)": -1.5, "ωB97M-V in C-PCM": -0.5}, "energy_without_thermal_terms_by_ωB97M-V_kJ_per_mol": -42.8, "centre": "Si2", "centre's_charge": 1.82, "centre's_neighbours": [{"atoms": "Si2–N5", "group": "NH(Si), which leaves", "length_ang": 1.708, "bond_order": 0.78, "charge": -1.21, "hydrogen_bonds_accepted": 0}, {"atoms": "Si2–N1", "group": "NH₂", "length_ang": 1.693, "bond_order": 0.83, "charge": -1.06, "hydrogen_bonds_accepted": 0, "angle_from_the_leaving_atom": 108}, {"atoms": "Si2–N3", "group": "NH₃", "length_ang": 1.883, "bond_order": 0.48, "charge": -0.79, "hydrogen_bonds_accepted": 0, "angle_from_the_leaving_atom": 102}, {"atoms": "Si2–O4", "group": "O", "length_ang": 1.583, "bond_order": 0.97, "charge": -1.03, "hydrogen_bonds_accepted": 1, "angle_from_the_leaving_atom": 119}]}, {"point": "saddle 1", "what": "Between the two ends of its descents, Si2–F7 forms.", "unstable_mode_per_cm": "182i", "that_mode_mostly_changes": ["Si2–F7"], "free_energy_at_25_C_kJ_per_mol": {"ωB97M-V": 12.1, "PBE0-D3(BJ)": 12.9, "r²SCAN-D4": 6.2, "LC-ωPBE-D3(BJ)": 10.2, "CCSD(T)": 21.3, "ωB97M-V in C-PCM": 16.7}, "energy_without_thermal_terms_by_ωB97M-V_kJ_per_mol": -36.3, "centre": "Si2", "centre's_charge": 1.82, "centre's_neighbours": [{"atoms": "Si2–N5", "group": "NH(Si), which leaves", "length_ang": 1.719, "bond_order": 0.76, "charge": -1.2, "hydrogen_bonds_accepted": 0}, {"atoms": "Si2–N1", "group": "NH₃", "length_ang": 1.855, "bond_order": 0.51, "charge": -0.79, "hydrogen_bonds_accepted": 0, "angle_from_the_leaving_atom": 103}, {"atoms": "Si2–N3", "group": "NH₂", "length_ang": 1.687, "bond_order": 0.88, "charge": -1.04, "hydrogen_bonds_accepted": 0, "angle_from_the_leaving_atom": 106}, {"atoms": "Si2–O4", "group": "OH", "length_ang": 1.646, "bond_order": 0.76, "charge": -0.91, "hydrogen_bonds_accepted": 0, "angle_from_the_leaving_atom": 101}, {"atoms": "Si2–F7", "group": "F", "length_ang": 2.394, "bond_order": 0.15, "charge": -0.81, "hydrogen_bonds_accepted": 0, "angle_from_the_leaving_atom": 173}]}, {"point": "intermediate 1", "what": "an adduct", "molecules": "Si₂H₁₀N₃OF", "free_energy_at_25_C_kJ_per_mol": {"ωB97M-V": -73.9, "PBE0-D3(BJ)": -71.0, "r²SCAN-D4": -80.8, "LC-ωPBE-D3(BJ)": -73.5, "CCSD(T)": -71.4, "ωB97M-V in C-PCM": -68.8}, "energy_without_thermal_terms_by_ωB97M-V_kJ_per_mol": -128.7, "centre": "Si2", "centre's_charge": 1.81, "centre's_neighbours": [{"atoms": "Si2–N5", "group": "NH(Si), which leaves", "length_ang": 1.741, "bond_order": 0.73, "charge": -1.2, "hydrogen_bonds_accepted": 0}, {"atoms": "Si2–N1", "group": "NH₂", "length_ang": 1.722, "bond_order": 0.8, "charge": -1.05, "hydrogen_bonds_accepted": 0, "angle_from_the_leaving_atom": 124}, {"atoms": "Si2–N3", "group": "NH₃", "length_ang": 1.999, "bond_order": 0.41, "charge": -0.77, "hydrogen_bonds_accepted": 0, "angle_from_the_leaving_atom": 90}, {"atoms": "Si2–O4", "group": "OH", "length_ang": 1.689, "bond_order": 0.68, "charge": -0.93, "hydrogen_bonds_accepted": 0, "angle_from_the_leaving_atom": 117}, {"atoms": "Si2–F7", "group": "F", "length_ang": 1.723, "bond_order": 0.47, "charge": -0.64, "hydrogen_bonds_accepted": 0, "angle_from_the_leaving_atom": 91}]}, {"point": "saddle 2", "what": "Between the two ends of its descents, H12 moves from O4 to N5.", "unstable_mode_per_cm": "1515i", "that_mode_mostly_changes": ["O4–H12", "N5–H12"], "free_energy_at_25_C_kJ_per_mol": {"ωB97M-V": 42.8, "PBE0-D3(BJ)": 35.2, "r²SCAN-D4": 22.6, "LC-ωPBE-D3(BJ)": 40.4, "CCSD(T)": 47.3, "ωB97M-V in C-PCM": 54.1}, "energy_without_thermal_terms_by_ωB97M-V_kJ_per_mol": -2.5, "centre": "Si2", "centre's_charge": 1.81, "centre's_neighbours": [{"atoms": "Si2–N5", "group": "NH₂(Si), which leaves", "length_ang": 1.974, "bond_order": 0.43, "charge": -1.08, "hydrogen_bonds_accepted": 0}, {"atoms": "Si2–N1", "group": "NH₂", "length_ang": 1.706, "bond_order": 0.83, "charge": -1.05, "hydrogen_bonds_accepted": 0, "angle_from_the_leaving_atom": 95}, {"atoms": "Si2–N3", "group": "NH₃", "length_ang": 1.954, "bond_order": 0.45, "charge": -0.76, "hydrogen_bonds_accepted": 0, "angle_from_the_leaving_atom": 173}, {"atoms": "Si2–O4", "group": "O", "length_ang": 1.636, "bond_order": 0.83, "charge": -1.12, "hydrogen_bonds_accepted": 1, "angle_from_the_leaving_atom": 80}, {"atoms": "Si2–F7", "group": "F", "length_ang": 1.657, "bond_order": 0.54, "charge": -0.61, "hydrogen_bonds_accepted": 0, "angle_from_the_leaving_atom": 92}], "other_changing_bonds": [{"atoms": "O4–H12", "length_ang": 1.292, "bond_order": 0.36}, {"atoms": "N5–H12", "length_ang": 1.262, "bond_order": 0.45}]}, {"point": "intermediate 2", "what": "an adduct", "molecules": "Si₂H₁₀N₃OF", "free_energy_at_25_C_kJ_per_mol": {"ωB97M-V": -9.7, "PBE0-D3(BJ)": -6.7, "r²SCAN-D4": -18.5, "LC-ωPBE-D3(BJ)": -7.4, "CCSD(T)": -6.4, "ωB97M-V in C-PCM": 10.4}, "energy_without_thermal_terms_by_ωB97M-V_kJ_per_mol": -67.8, "centre": "Si2", "centre's_charge": 1.78, "centre's_neighbours": [{"atoms": "Si2–N5", "group": "NH₂(Si), which leaves", "length_ang": 2.049, "bond_order": 0.37, "charge": -0.94, "hydrogen_bonds_accepted": 0}, {"atoms": "Si2–N1", "group": "NH₂", "length_ang": 1.723, "bond_order": 0.8, "charge": -1.06, "hydrogen_bonds_accepted": 0, "angle_from_the_leaving_atom": 89}, {"atoms": "Si2–N3", "group": "NH₃", "length_ang": 1.994, "bond_order": 0.41, "charge": -0.76, "hydrogen_bonds_accepted": 0, "angle_from_the_leaving_atom": 170}, {"atoms": "Si2–O4", "group": "O", "length_ang": 1.58, "bond_order": 1.03, "charge": -1.23, "hydrogen_bonds_accepted": 0, "angle_from_the_leaving_atom": 93}, {"atoms": "Si2–F7", "group": "F", "length_ang": 1.666, "bond_order": 0.53, "charge": -0.63, "hydrogen_bonds_accepted": 0, "angle_from_the_leaving_atom": 85}]}, {"point": "saddle 3", "what": "Between the two ends of its descents, Si2–N5 breaks.", "unstable_mode_per_cm": "127i", "that_mode_mostly_changes": ["Si2–N5"], "free_energy_at_25_C_kJ_per_mol": {"ωB97M-V": -3.7, "PBE0-D3(BJ)": -0.2, "r²SCAN-D4": -12.2, "LC-ωPBE-D3(BJ)": 1.1, "CCSD(T)": 1.6, "ωB97M-V in C-PCM": 16.5}, "energy_without_thermal_terms_by_ωB97M-V_kJ_per_mol": -56.9, "centre": "Si2", "centre's_charge": 1.81, "centre's_neighbours": [{"atoms": "Si2–N5", "group": "NH₂(Si), which leaves", "length_ang": 2.464, "bond_order": 0.18, "charge": -0.98, "hydrogen_bonds_accepted": 0}, {"atoms": "Si2–N1", "group": "NH₂", "length_ang": 1.712, "bond_order": 0.81, "charge": -1.06, "hydrogen_bonds_accepted": 0, "angle_from_the_leaving_atom": 84}, {"atoms": "Si2–N3", "group": "NH₃", "length_ang": 1.925, "bond_order": 0.45, "charge": -0.77, "hydrogen_bonds_accepted": 0, "angle_from_the_leaving_atom": 169}, {"atoms": "Si2–O4", "group": "O", "length_ang": 1.564, "bond_order": 1.12, "charge": -1.22, "hydrogen_bonds_accepted": 0, "angle_from_the_leaving_atom": 88}, {"atoms": "Si2–F7", "group": "F", "length_ang": 1.644, "bond_order": 0.56, "charge": -0.61, "hydrogen_bonds_accepted": 0, "angle_from_the_leaving_atom": 80}]}, {"point": "the products' complex", "molecules": "SiH₅N₂OF + SiH₅N", "free_energy_at_25_C_kJ_per_mol": {"ωB97M-V": -64.2, "PBE0-D3(BJ)": -65.8, "r²SCAN-D4": -73.2, "LC-ωPBE-D3(BJ)": -62.3, "CCSD(T)": -61.3, "ωB97M-V in C-PCM": -62.7}, "energy_without_thermal_terms_by_ωB97M-V_kJ_per_mol": -102.0, "centre": "Si2", "centre's_charge": 1.88, "centre's_neighbours": [{"atoms": "Si2–N5", "group": "NH₂(Si), which leaves", "length_ang": 3.796, "bond_order": 0, "charge": -1.0, "hydrogen_bonds_accepted": 1}, {"atoms": "Si2–N1", "group": "NH₂", "length_ang": 1.697, "bond_order": 0.83, "charge": -1.07, "hydrogen_bonds_accepted": 0}, {"atoms": "Si2–N3", "group": "NH₂", "length_ang": 1.689, "bond_order": 0.86, "charge": -1.06, "hydrogen_bonds_accepted": 0}, {"atoms": "Si2–O4", "group": "OH", "length_ang": 1.633, "bond_order": 0.78, "charge": -0.95, "hydrogen_bonds_accepted": 0}, {"atoms": "Si2–F7", "group": "F", "length_ang": 1.637, "bond_order": 0.58, "charge": -0.61, "hydrogen_bonds_accepted": 0}]}], "another_path": {"mechanism": "associative: the centre takes a new group, and the bond breaks afterwards", "points": ["the reactants' complex", {"point": "saddle 4", "what": "Between the two ends of its descents, Si2–F7 forms and H17 moves from F7 to N5.", "unstable_mode_per_cm": "179i", "that_mode_mostly_changes": ["Si2–F7", "F7–H17"], "free_energy_at_25_C_kJ_per_mol": {"ωB97M-V": 46.9, "PBE0-D3(BJ)": 47.5, "r²SCAN-D4": 42.1, "LC-ωPBE-D3(BJ)": 44.4, "CCSD(T)": 57.6, "ωB97M-V in C-PCM": 52.7}, "energy_without_thermal_terms_by_ωB97M-V_kJ_per_mol": 1.5, "centre": "Si2", "centre's_charge": 1.82, "centre's_neighbours": [{"atoms": "Si2–N5", "group": "NH₂(Si), which leaves", "length_ang": 1.848, "bond_order": 0.52, "charge": -0.98, "hydrogen_bonds_accepted": 0}, {"atoms": "Si2–N1", "group": "NH₂", "length_ang": 1.69, "bond_order": 0.86, "charge": -1.04, "hydrogen_bonds_accepted": 0, "angle_from_the_leaving_atom": 109}, {"atoms": "Si2–N3", "group": "NH₂", "length_ang": 1.699, "bond_order": 0.83, "charge": -1.05, "hydrogen_bonds_accepted": 0, "angle_from_the_leaving_atom": 105}, {"atoms": "Si2–O4", "group": "OH", "length_ang": 1.66, "bond_order": 0.72, "charge": -0.92, "hydrogen_bonds_accepted": 0, "angle_from_the_leaving_atom": 104}, {"atoms": "Si2–F7", "group": "F", "length_ang": 2.474, "bond_order": 0.12, "charge": -0.81, "hydrogen_bonds_accepted": 1, "angle_from_the_leaving_atom": 68}], "other_changing_bonds": [{"atoms": "F7–H17", "length_ang": 1.626, "bond_order": 0.1}]}, {"point": "intermediate 3", "what": "an adduct", "molecules": "Si₂H₁₀N₃OF", "free_energy_at_25_C_kJ_per_mol": {"ωB97M-V": -36.6, "PBE0-D3(BJ)": -32.5, "r²SCAN-D4": -40.3, "LC-ωPBE-D3(BJ)": -35.7, "CCSD(T)": -32.9, "ωB97M-V in C-PCM": -32.5}, "energy_without_thermal_terms_by_ωB97M-V_kJ_per_mol": -88.6, "centre": "Si2", "centre's_charge": 1.81, "centre's_neighbours": [{"atoms": "Si2–N5", "group": "NH₂(Si), which leaves", "length_ang": 2.057, "bond_order": 0.36, "charge": -0.94, "hydrogen_bonds_accepted": 0}, {"atoms": "Si2–N1", "group": "NH₂", "length_ang": 1.728, "bond_order": 0.79, "charge": -1.06, "hydrogen_bonds_accepted": 0, "angle_from_the_leaving_atom": 88}, {"atoms": "Si2–N3", "group": "NH₂", "length_ang": 1.726, "bond_order": 0.78, "charge": -1.06, "hydrogen_bonds_accepted": 0, "angle_from_the_leaving_atom": 89}, {"atoms": "Si2–O4", "group": "OH", "length_ang": 1.69, "bond_order": 0.66, "charge": -0.92, "hydrogen_bonds_accepted": 0, "angle_from_the_leaving_atom": 83}, {"atoms": "Si2–F7", "group": "F", "length_ang": 1.71, "bond_order": 0.5, "charge": -0.65, "hydrogen_bonds_accepted": 0, "angle_from_the_leaving_atom": 177}]}, {"point": "saddle 5", "what": "Between the two ends of its descents, Si2–N5 breaks.", "unstable_mode_per_cm": "121i", "that_mode_mostly_changes": ["Si2–N5"], "free_energy_at_25_C_kJ_per_mol": {"ωB97M-V": -34.2, "PBE0-D3(BJ)": -29.7, "r²SCAN-D4": -37.9, "LC-ωPBE-D3(BJ)": -30.1, "CCSD(T)": -29.7, "ωB97M-V in C-PCM": -28.5}, "energy_without_thermal_terms_by_ωB97M-V_kJ_per_mol": -77.2, "centre": "Si2", "centre's_charge": 1.85, "centre's_neighbours": [{"atoms": "Si2–N5", "group": "NH₂(Si), which leaves", "length_ang": 2.459, "bond_order": 0.2, "charge": -0.98, "hydrogen_bonds_accepted": 0}, {"atoms": "Si2–N1", "group": "NH₂", "length_ang": 1.713, "bond_order": 0.81, "charge": -1.05, "hydrogen_bonds_accepted": 0, "angle_from_the_leaving_atom": 83}, {"atoms": "Si2–N3", "group": "NH₂", "length_ang": 1.713, "bond_order": 0.81, "charge": -1.05, "hydrogen_bonds_accepted": 0, "angle_from_the_leaving_atom": 83}, {"atoms": "Si2–O4", "group": "OH", "length_ang": 1.667, "bond_order": 0.7, "charge": -0.92, "hydrogen_bonds_accepted": 0, "angle_from_the_leaving_atom": 85}, {"atoms": "Si2–F7", "group": "F", "length_ang": 1.662, "bond_order": 0.54, "charge": -0.63, "hydrogen_bonds_accepted": 0, "angle_from_the_leaving_atom": 180}], "other_imaginary_modes_counted_as_real_per_cm": ["26i"]}, "the products' complex"]}, "net_reaction": {"about": "That bond's reaction with the neutral reagent, between separate molecules in the continuum with no explicit water, each at 1 mol/L but for water, which is pure. Against eight measured equilibria, ωB97M-V's net reactions are 28 kJ/mol (109%) too favourable for the four in which HF replaces a borate's OH, and 6 (47%) off on average for the rest. Against the NBS tables (Wagman et al., J. Phys. Chem. Ref. Data 11, Suppl. 2, 1982), ωB97M-V in SMD hydrates a lone HF 14 kJ/mol (43%) too weakly, and a water 4 kJ/mol (16%) too strongly, which by itself makes the side with HF too high.", "smiles": "F + N[Si](N)(O)N[SiH3] >> N[SiH3] + N[Si](N)(O)F", "free_energy_at_25_C_kJ_per_mol": {"ωB97M-V": -82.7, "PBE0-D3(BJ)": -78.6, "r²SCAN-D4": -87.0, "LC-ωPBE-D3(BJ)": -78.6, "CCSD(T)": -80.7, "ωB97M-V in C-PCM": -83.0}, "energy_without_thermal_terms_by_ωB97M-V_kJ_per_mol": -74.8}, "other_saddles_or_held_points": {"about": "These are the structures' own B3LYP-D4 energies, with no thermal terms, above the reactants' complex. None is on the paths above.", "list": [{"between": ["intermediate 3", "intermediate 1"], "is_a_saddle": true, "energy_kJ_per_mol": 79.8, "changing_bonds_ang": ["N–H 1.31", "N–H 1.31"]}]}, "starts_in_the_search": 13344, "series": ["Si–NHSiH₃, with NH₂ or OH on the centre, in which what changes is the number of OH groups on the centre", "Si(NH₂)₂(OH)–NHSiH₃ with each etchant"], "structures_ang": {"the separate cluster": ["N -0.468 0.579 2.081", "Si -0.015 0.574 0.437", "N 1.290 1.677 0.331", "O -1.118 1.071 -0.710", "N 0.180 -1.072 -0.034", "Si -0.251 -1.839 -1.521", "H -0.494 1.441 2.620", "H -1.112 -0.114 2.453", "H 1.650 1.953 -0.581", "H 2.042 1.643 1.017", "H -1.260 2.024 -0.802", "H 0.674 -1.667 0.631", "H -1.722 -1.955 -1.709", "H 0.326 -3.207 -1.509", "H 0.279 -1.109 -2.703"], "the reactants' complex": ["N 1.376 1.136 0.122", "Si 0.052 0.255 -0.459", "N 0.672 -1.424 -1.043", "O -0.633 0.869 -1.748", "N -0.918 -0.171 0.881", "Si -0.929 0.495 2.485", "F -0.699 -0.027 -3.912", "H 1.912 1.743 -0.494", "H 1.919 0.851 0.934", "H 1.294 -1.347 -1.858", "H 1.200 -1.921 -0.314", "H -0.661 0.395 -2.872", "H -1.670 -0.839 0.698", "H 0.408 0.380 3.120", "H -1.309 1.932 2.508", "H -1.919 -0.274 3.277", "H -0.094 -2.051 -1.325"], "saddle 1": ["N 0.823 -1.298 1.005", "Si -0.317 -0.454 -0.191", "N -0.412 -1.381 -1.597", "O -1.564 0.157 0.691", "N 0.534 0.979 -0.613", "Si 0.359 2.571 0.039", "F -1.488 -2.360 0.662", "H 1.030 -0.727 1.833", "H 1.724 -1.558 0.585", "H -0.283 -0.962 -2.514", "H -0.903 -2.269 -1.614", "H -2.063 -0.611 1.036", "H 1.257 0.884 -1.327", "H 0.437 2.568 1.523", "H -0.932 3.210 -0.329", "H 1.463 3.404 -0.499", "H 0.333 -2.152 1.310"], "intermediate 1": ["N 0.609 -1.897 -0.591", "Si 0.556 -0.198 -0.309", "N -0.518 0.007 -1.982", "O 1.682 0.790 -1.087", "N -0.701 0.595 0.597", "Si -0.702 0.899 2.294", "F 1.532 -0.341 1.104", "H 0.966 -2.525 0.122", "H 0.027 -2.384 -1.266", "H -0.017 -0.362 -2.796", "H -0.715 0.991 -2.188", "H 2.463 0.972 -0.546", "H -1.544 0.896 0.112", "H 0.387 1.809 2.741", "H -1.996 1.558 2.621", "H -0.606 -0.334 3.121", "H -1.422 -0.475 -1.948"], "saddle 2": ["N -1.150 -0.616 -1.305", "Si -0.488 -0.293 0.234", "N -2.240 -0.463 1.081", "O 0.229 -1.315 1.292", "N 1.375 -0.180 -0.409", "Si 2.375 1.244 -0.299", "F -0.477 1.298 0.692", "H -0.595 -0.624 -2.155", "H -2.128 -0.831 -1.479", "H -2.956 0.163 0.696", "H -2.174 -0.255 2.082", "H 1.246 -0.948 0.585", "H 1.550 -0.736 -1.251", "H 3.746 0.935 -0.782", "H 2.449 1.667 1.119", "H 1.848 2.372 -1.110", "H -2.609 -1.417 1.010"], "intermediate 2": ["N -1.180 -1.260 0.814", "Si -0.071 0.035 0.563", "N 0.151 0.204 2.537", "O -0.355 1.569 0.315", "N -0.062 -0.412 -1.436", "Si 0.695 0.888 -2.415", "F 1.524 -0.449 0.539", "H -1.616 -1.432 1.716", "H -1.721 -1.678 0.063", "H 0.430 -0.659 3.016", "H -0.708 0.534 2.989", "H 0.870 0.903 2.742", "H -1.033 -0.540 -1.742", "H 1.083 0.287 -3.717", "H 1.905 1.384 -1.737", "H -0.304 1.946 -2.652", "H 0.392 -1.319 -1.596"], "saddle 3": ["N -0.116 -1.201 -0.751", "Si -0.878 0.303 -0.453", "N -1.431 0.543 -2.282", "O -2.212 0.586 0.314", "N 0.254 0.134 1.729", "Si 1.992 -0.101 1.798", "F 0.161 1.570 -0.582", "H 0.146 -1.822 0.008", "H -0.366 -1.737 -1.580", "H -0.669 0.471 -2.967", "H -2.148 -0.136 -2.560", "H -1.851 1.470 -2.407", "H -0.060 1.035 2.097", "H 2.270 -1.489 1.363", "H 2.553 0.088 3.163", "H 2.638 0.869 0.887", "H -0.284 -0.582 2.223"], "the products' complex": ["N -1.390 1.353 -0.607", "Si -0.421 0.311 -1.532", "N -0.267 0.902 -3.107", "O 1.097 -0.029 -1.037", "N 1.394 -1.177 1.451", "Si 0.156 -0.609 2.548", "F -1.239 -1.103 -1.424", "H -1.928 1.010 0.185", "H -1.138 2.332 -0.491", "H 0.478 0.596 -3.728", "H -1.060 1.280 -3.617", "H 1.216 -0.453 -0.135", "H 2.353 -0.936 1.716", "H -1.157 -0.946 1.949", "H 0.307 0.860 2.667", "H 0.226 -1.208 3.908", "H 1.373 -2.181 1.254"], "saddle 4": ["N -2.241 -0.225 0.786", "Si -0.710 0.367 0.383", "N 0.543 0.894 1.401", "O -1.108 1.678 -0.554", "N 0.104 -0.799 -0.798", "Si 1.759 -0.384 -1.414", "F -0.112 -1.770 1.478", "H -3.064 0.367 0.721", "H -2.346 -1.011 1.419", "H 0.605 1.876 1.662", "H 0.899 0.274 2.123", "H -0.401 2.283 -0.821", "H -0.536 -1.056 -1.560", "H 1.780 1.059 -1.720", "H 1.963 -1.193 -2.633", "H 2.715 -0.748 -0.354", "H 0.151 -1.612 -0.119"], "intermediate 3": ["N 0.185 0.077 2.223", "Si -0.504 -0.513 0.752", "N 0.111 -1.835 -0.173", "O -1.705 0.440 0.041", "N 0.765 0.735 -0.279", "Si 0.297 1.156 -1.965", "F -1.636 -1.500 1.570", "H -0.012 -0.420 3.087", "H 1.088 0.539 2.267", "H 0.997 -1.812 -0.669", "H -0.129 -2.782 0.104", "H -2.603 0.137 0.236", "H 1.715 0.346 -0.245", "H -0.590 2.333 -1.913", "H 1.541 1.500 -2.695", "H -0.344 -0.004 -2.609", "H 0.822 1.602 0.268"], "saddle 5": ["N -1.477 1.017 -0.606", "Si 0.210 1.062 -0.903", "N 1.325 1.336 0.369", "O 0.776 0.290 -2.268", "N 0.130 -1.197 0.064", "Si -0.489 -1.412 1.705", "F 0.261 2.592 -1.549", "H -2.047 1.727 -1.061", "H -2.000 0.156 -0.488", "H 1.811 0.591 0.857", "H 1.910 2.166 0.302", "H 0.897 -0.668 -2.247", "H 1.096 -1.528 -0.025", "H -0.394 -2.827 2.150", "H 0.313 -0.566 2.613", "H -1.909 -0.999 1.710", "H -0.412 -1.738 -0.619"]}, "run_times": ["search by a learned potential (OrbMol-v2) plus a model of solvation, 2 runs (15 to 17 atoms): 139 to 1,028 s each on 16 vCPUs (AMD EPYC).", "convergence of saddles, with the descents to their ends, by B3LYP-D4 in C-PCM water, in PySCF, 6 runs (17 atoms): 204 to 355 s each on 4 vCPUs (AMD EPYC, Intel Xeon).", "relaxation of the lowest candidates by B3LYP-D4 in C-PCM water, in PySCF, 11 runs (2 to 17 atoms): 12 to 269 s each on 4 vCPUs (AMD EPYC, Intel Xeon).", "vibrations by B3LYP-D4 in C-PCM water, in PySCF, 11 runs (15 to 17 atoms): 123 to 272 s each on 16 vCPUs (AMD EPYC, Intel Xeon).", "def2-TZVPD single points in PySCF, in four functionals in SMD water, and in ωB97M-V also in C-PCM and a vacuum, 15 runs (2 to 17 atoms): 11 to 303 s each on 4 vCPUs (AMD EPYC, Intel Xeon).", "search by a learned potential (OrbMol-v2) plus a model of solvation, 3 runs (2 to 10 atoms): 11 to 41 s each on 4 vCPUs (AMD EPYC).", "vibrations by B3LYP-D4 in C-PCM water, in PySCF, 3 runs (2 to 10 atoms): 7 to 106 s each on 4 vCPUs (AMD EPYC)."]}